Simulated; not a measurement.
{"formula": "AlSiP", "space_group": "R3m", "property": "electronic permittivity and Born charges", "method": {"name": "HSE06 perturbation theory, with the ions held, on the structure from r²SCAN", "program": "dft", "known_error": "In our tests of HSE06 on 19 crystals without moments, the electronic permittivity was typically 2% from the measured one, and at worst 35% too low."}, "notes": ["Those differ slightly, which adds to the error of any difference between the runs, and can by itself fail a check.", "The indices and the reflectance, at normal incidence, hold well below the gap and above the vibrations, and the polarisability is by Clausius and Mossotti's relation. A single permittivity is a mean over directions, and the single index and the reflectance follow from the mean electronic permittivity. The principal indices are listed lowest first, and the birefringence is their spread.", "Tensors have x along a and y in the plane of a and b, and a Born tensor is that of the atom at its site's listed position, with a row for each direction of the field. An element's sites are numbered in the structure's order.", "The structure's stability wasn't tested in HSE06.", "The remaining notes are on the crystal's structure and ground state.", "The gap in r²SCAN is typically 20 to 30% too narrow, by our tests."], "caution": "Some of these results are doubtful; see the notes after them.", "values": {"electronic_permittivity": 8.74, "refractive_index": 2.96, "principal_refractive_indices": [2.939, 2.939, 2.991], "birefringence": 0.052, "reflectance_below_the_gap": 0.245, "electronic_polarisability_Å3_per_formula_unit": 10.6, "electronic_permittivity_tensor": [[8.64, 0, 0], [0, 8.64, 0], [0, 0, 8.95]], "born_charges_e": [{"site": "Al1", "mean": 1.99, "tensor": [[2.01, 0, 0], [0, 2.01, 0], [0, 0, 1.96]]}, {"site": "Al2", "mean": 2.33, "tensor": [[2.2, 0, 0], [0, 2.2, 0], [0, 0, 2.59]]}, {"site": "Si1", "mean": 0.72, "tensor": [[0.51, 0, 0], [0, 0.51, 0], [0, 0, 1.15]]}, {"site": "Si2", "mean": -0.57, "tensor": [[-0.45, 0, 0], [0, -0.45, 0], [0, 0, -0.81]]}, {"site": "P1", "mean": -2.1, "tensor": [[-2.05, 0, 0], [0, -2.05, 0], [0, 0, -2.19]]}, {"site": "P2", "mean": -2.37, "tensor": [[-2.21, 0, 0], [0, -2.21, 0], [0, 0, -2.7]]}]}, "structure": {"cell": {"a": 3.856, "c": 28.693}, "sites": [["Al", "3a", 0, 0, 0], ["Al", "3a", 0, 0, 0.4445], ["Si", "3a", 0, 0, 0.2194], ["Si", "3a", 0, 0, 0.9133], ["P", "3a", 0, 0, 0.1397], ["P", "3a", 0, 0, 0.3623]], "relaxed_in": "r²SCAN", "starting_structure": "a calculated one from the Alexandria database"}, "ground_state": {"method": "r²SCAN", "program": "dft", "energy_above_hull_meV_per_atom": 61, "magnetic_order": "none"}, "notes_on_the_results": {"notes": ["The field's k-mesh was a little too coarse. So HSE06's response is corrected by two thirds of the change that r²SCAN shows from that mesh to a converged one, since HSE06's electronic permittivity changed by about that share in our tests. Uncorrected, the mean electronic permittivity is 8.61.", "Where the gap without exact exchange is narrow or closed, as it is here, HSE06's electronic permittivity can be far off."]}, "run_times": {"this_property": ["HSE06 single point (6 atoms, 49 k-points): 10 s on 16 vCPUs (AMD EPYC).", "HSE06 DFPT permittivity and Born charges with their ground state (6 atoms, 49 k-points): 5.2 min on 16 vCPUs (AMD EPYC).", "HSE06 DFPT permittivity and Born charges with their ground state (6 atoms, 169 k-points): 9.1 min on 32 vCPUs (AMD EPYC).", "r²SCAN DFPT permittivity and Born charges with their ground state, 2 runs (6 atoms): 24 s (49 k-points) and 66 s (169 k-points) on 4 vCPUs (AMD EPYC).", "r²SCAN DFPT permittivity and Born charges with their ground state (6 atoms, 121 k-points, further k-points of its own for the field's response): 41 s on 4 vCPUs (AMD EPYC).", "Together these used 6.4 vCPU-hours."]}}